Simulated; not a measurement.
{"formula": "La2YRh4Ga3", "space_group": "P-4m2", "property": "electric field gradients and quadrupole couplings", "method": {"name": "r²SCAN", "program": "dft", "known_error": "In our tests on 74 crystals, 83 quadrupole couplings of various elements lay typically 10% from the measured ones, and within 25% four times in five, though small ones can be far off."}, "notes": ["The gradients are for atoms at rest. Vzz is the tensor's principal value of largest size. A coupling is the size of eQVzz/h, for the isotope's tabulated quadrupole moment Q (Stone, IAEA, INDC(NDS)-0833, 2021). A site's number counts its element's sites in the structure's order."], "caution": "Some of these results are doubtful; see the notes after them.", "structure": {"cell": {"a": 4.302, "c": 10.903}, "sites": [["La", "2g", 0, 0.5, 0.2771], ["Y", "1a", 0, 0, 0], ["Rh", "1c", 0.5, 0.5, 0.5], ["Rh", "1d", 0, 0, 0.5], ["Rh", "2g", 0, 0.5, 0.8464], ["Ga", "1b", 0.5, 0.5, 0], ["Ga", "2g", 0, 0.5, 0.6134]], "relaxed_in": "r²SCAN", "starting_structure": "a calculated one from the Alexandria database"}, "values": {"sites": {"La": {"Vzz_1e21_V_per_m2": -4.54, "asymmetry": 0.44, "isotope": "139La", "quadrupole_coupling_size_MHz": 22.6, "highest_NQR_line_MHz": 4.75}, "Y": {"Vzz_1e21_V_per_m2": 7.83, "asymmetry": 0.0}, "Rh1": {"Vzz_1e21_V_per_m2": 8.51, "asymmetry": 0.0}, "Rh2": {"Vzz_1e21_V_per_m2": 8.02, "asymmetry": 0.0}, "Rh3": {"Vzz_1e21_V_per_m2": 12.6, "asymmetry": 0.56}, "Ga1": {"Vzz_1e21_V_per_m2": 0.79, "asymmetry": 0.0, "Vzz_axis": "along c", "isotope": "69Ga", "quadrupole_coupling_size_MHz": 3.28, "highest_NQR_line_MHz": 1.64}, "Ga2": {"Vzz_1e21_V_per_m2": -3.3, "asymmetry": 0.11, "Vzz_axis": "along c (towards a neighbouring Rh)", "isotope": "69Ga", "quadrupole_coupling_size_MHz": 13.6, "highest_NQR_line_MHz": 6.83}}}, "ground_state": {"method": "r²SCAN", "program": "dft", "energy_above_hull_meV_per_atom": 41, "magnetic_order": "none"}, "notes_on_the_results": {"notes": ["By Löwdin's projections, Ga1's p orbital along the axis of Vzz holds 0.76 electrons, and the two across it 0.78 each on average; Ga2's p orbital along the axis of Vzz holds 0.83 electrons, and the two across it 0.73 each on average. These counts move charge from anions to cations, so they compare only between sites with like neighbours, and to about 0.03 electron. In our tests an imbalance of under 0.2 electron followed the gradient poorly.", "At La, Y, Rh1, Rh2 and Rh3, a coarser mesh of k-points may change the gradient by up to a quarter, or by 0.04 × 10²¹ V/m² where it is small."]}, "run_times": {"this_property": ["r²SCAN single point with electric field gradients, 2 runs (10 atoms): 17 s (968 k-points) and 33 s (1,960 k-points) on 16 vCPUs (AMD EPYC).", "r²SCAN single point (10 atoms, 432 k-points): 42 s on 4 vCPUs (AMD EPYC).", "Together these used 16 vCPU-minutes."]}}